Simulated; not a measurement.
{"formula": "RbHgTlTe", "space_group": "F-43m", "property": "relaxed structure and formation energy", "method": {"name": "r²SCAN+rVV10", "program": "our DFT code"}, "notes": ["A learned potential took the relaxation's first steps, and DFT finished it. No distortion of lower symmetry was looked for, except any that an order of spins or orbitals brings, so the crystal may be unstable against one.", "The values with spin–orbit coupling rest on a further run, with no atom moved. All the others leave it out. In our tests on six compounds, our DFT code and VASP differed by 0.01 eV per atom on average in the coupling's effect on the formation energy.", "The hull is built from a list of measured and predicted phases of these elements, in the same method. Most of those were relaxed by a learned potential and then loosely by DFT, which in a few left the potential's cell as it was.", "Without spin–orbit coupling, which lowers free atoms of Tl, Pb, Bi and Po, the cohesive energy is too high.", "Our list of phases has no other structure of this formula, so none was compared.", "The gap in r²SCAN+rVV10 is typically 20 to 30% too narrow, by our tests.", "With spin–orbit coupling a gap in r²SCAN+rVV10 is usually too narrow, so it needn't be nearer the real one than the gap without."], "values": {"formation_energy_eV_per_atom": -0.547, "energy_above_hull_meV_per_atom": 51, "cohesive_energy_eV_per_atom": 2.15, "band_gap_eV": 1.52, "gap_is_direct": true, "least_direct_gap_eV": 1.52, "density_g_per_cm3": 7.42, "volume_Å3_per_atom": 34.58, "magnetic_order": "none", "formation_energy_with_spin_orbit_eV_per_atom": -0.506, "band_gap_with_spin_orbit_eV": 0.98, "least_direct_gap_with_spin_orbit_eV": 0.98, "dimensions_of_bonding": 3, "is_polar": false, "nearest_neighbours_Å": {"Hg–Tl": 3.55, "Rb–Hg": 3.55, "Rb–Te": 3.55}, "neighbours": {"Rb": "4 Hg at 3.55 Å, 4 Te at 3.55 Å and 6 Tl at 4.10 Å [RbTe₄ tetrahedron]", "Hg": "4 Tl at 3.55 Å and 4 Rb at 3.55 Å", "Tl": "4 Hg at 3.55 Å, 4 Te at 3.55 Å and 6 Rb at 4.10 Å [TlTe₄ tetrahedron]", "Te": "4 Rb at 3.55 Å and 4 Tl at 3.55 Å [TeRb₄ tetrahedron]"}, "lowest_mixture_of_other_formulas": [{"formula": "RbTlTe", "space_group": "Pnma", "share_of_atoms": 0.662, "formation_energy_eV_per_atom": -0.794, "structure_is_from": "Alexandria"}, {"formula": "Hg8Tl", "space_group": "I4/mmm", "share_of_atoms": 0.265, "formation_energy_eV_per_atom": -0.024, "structure_is_from": "Alexandria"}, {"formula": "Rb2HgTe2", "space_group": "Ibam", "share_of_atoms": 0.073, "formation_energy_eV_per_atom": -0.904, "structure_is_from": "OQMD"}], "energy_above_that_mixture_meV_per_atom": 51}, "structure": {"cell": {"a": 8.21}, "sites": [["Rb", "4a", 0, 0, 0], ["Hg", "4c", 0.25, 0.25, 0.25], ["Tl", "4b", 0.5, 0.5, 0.5], ["Te", "4d", 0.75, 0.75, 0.75]], "relaxed_in": "r²SCAN+rVV10", "before_relaxation": {"source": "a calculated one from the Alexandria database", "space_group": "F-43m", "cell": {"a": 8.394}, "sites": [["Rb", "4a", 0, 0, 0], ["Hg", "4c", 0.25, 0.25, 0.25], ["Tl", "4b", 0.5, 0.5, 0.5], ["Te", "4d", 0.75, 0.75, 0.75]]}}, "notes_on_the_results": {"notes": ["Through its 4 Te, Tl shares corners with 12 Tl (Tl–Te–Tl 109°). That count leaves out Rb and Hg.", "The formation energy is relative to bcc Rb, solid Hg, hcp Tl and trigonal Te.", "No moments survive from a start with parallel spins.", "The band gap is direct, at W."], "on_the_method": {"known_error": "On compounds with a large volume per atom in our tests, it missed measured formation enthalpies by 0.06 eV per atom and volumes by 1.7% on average. Its competing phases and elements may have used any of our builds. Put on one zero, their energies agreed within 0.13 meV per atom in nine of ten, but about one magnetic run in fifty ended in another state."}}, "run_times": {"relaxation_and_ground_state": ["The learned potential PET-MAD, first guess at the structure, which DFT may not use (4 atoms): 14 s on 4 vCPUs (Intel Xeon).", "Our DFT code, r²SCAN+rVV10 single point, 2 runs (4 atoms, 4×4×4 k-mesh): 4 s (spin-polarised) and 8 s on 4 vCPUs.", "Our DFT code, r²SCAN+rVV10 relaxation, 2 runs (4 atoms): 6 s (4×4×4 k-mesh, 5 steps) and 6 s (7×7×7 k-mesh, 4 steps) on 4 vCPUs.", "Our DFT code, r²SCAN+rVV10 single point with band energies, 2 runs (4 atoms, 4×4×4 k-mesh): 4 s (bands at 15 k-points) and 10 s (bands at 33 k-points) on 4 vCPUs.", "Our DFT code, r²SCAN+rVV10+SOC single point with band energies (4 atoms, 4×4×4 k-mesh, bands at 9 k-points): 11 s on 4 vCPUs (Intel Xeon).", "Our DFT code, r²SCAN+rVV10+SOC single point with band energies (4 atoms, 4×4×4 k-mesh, with a search for the band edges over many further k-points): 4 s on 16 vCPUs (AMD EPYC).", "Together these used 5.3 vCPU-minutes."]}}